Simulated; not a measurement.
{"formula": "Sr2Ni15Cu2", "space_group": "R-3m", "property": "orbital make-up of the electronic states", "method": {"name": "r²SCAN, with Löwdin's projections of the states", "program": "our DFT code", "known_error": "In our tests on 61 crystals, our DFT code and VASP agreed within 0.05 eV on a centre and 1 point on a share nine times in ten, but another choice of orbitals often changes a share by 10 to 60% of itself, and typically moves a centre by 0.1 eV, or by 0.3 for an early metal's d and 0.7 for a metal's p."}, "notes": ["Our DFT code projects the states on free atoms' orbitals, made orthogonal by Löwdin's method, and our own script averages over energy, so counts and shares are approximate.", "A shell's centre is the mean energy of the middle 80% of its filled states, over all its element's atoms, and its marks are the means around their 10% and 90% points. Its count includes its share of the bonds, so a formally empty shell has one too.", "Energies are from the Fermi level, and states are counted down to −12 eV. A shell may have gaps between its marks, so its centre is a mean and needn't be a level. Weight in a distant band can pull a mark far out, and the centre too.", "Densities of states are of both spins, and are converged to about 5%, except beside narrow peaks and in dips. Those at the Fermi level are averaged over about 0.1 eV, so beside a steep edge they take in its tail.", "The rest of the states lies in shells that aren't named, such as most elements' outer s, or in no orbital, as between the atoms. Most metals' empty p shells aren't projected on, so their neighbours' counts and shares take in part of that weight.", "The empty d shell of Sr is projected on for the shares, and not for the counts.", "The d shell of Sr is wide enough to take in part of the neighbours' states, so its weight at the Fermi level can be too high.", "The remaining notes are on the crystal's structure and ground state.", "r²SCAN can give a metal moments that are too large, or that the real one lacks, and can choose the wrong order."], "values": {"filled_shells": {"Ni 3d": {"electrons_per_atom": 8.9, "centre_eV": -2.01, "lower_mark_eV": -3.8, "upper_mark_eV": -0.6}, "Cu 3d": {"electrons_per_atom": 9.8, "centre_eV": -2.89, "lower_mark_eV": -4.3, "upper_mark_eV": -1.4}}, "states_at_the_fermi_level_per_eV_per_atom": 0.97, "mean_states_per_eV_per_atom_in_ranges_from_the_fermi_level": {"−1.5 to 0 eV": 1.98, "−0.3 to 0 eV": 0.94, "0 to 0.3 eV": 0.92, "0 to 1.5 eV": 0.55}, "shares_at_the_fermi_level_percent": {"Ni 3d": 86, "Cu 3d": 2, "Sr 4d": 2, "the rest": 10}, "states_at_the_fermi_level_per_eV_per_atom_of_its_element": {"Sr 4d": 0.18, "Ni 3d": 1.06, "Cu 3d": 0.18}}, "structure": {"cell": {"a": 8.41, "c": 12.016}, "sites": [["Sr", "6c", 0, 0, 0.3455], ["Ni", "9d", 0.5, 0, 0.5], ["Ni", "18f", 0.2857, 0, 0], ["Ni", "18h", 0.1629, 0.8371, 0.1783], ["Cu", "6c", 0, 0, 0.0981]], "relaxed_in": "r²SCAN", "starting_structure": "a calculated one from the Alexandria database"}, "ground_state": {"method": "r²SCAN", "program": "our DFT code", "energy_above_hull_meV_per_atom": 44, "magnetic_order": "ferromagnetic"}, "notes_on_the_results": {"notes": ["Within 1.5 eV of the Fermi level the density of states, per eV and atom and averaged over about 0.1 eV, is highest (2.86) at −1.35 eV. Within 1.5 eV of the Fermi level it is lowest (0.31) at +1.20 eV."]}, "run_times": {"this_property": ["Our DFT code, r²SCAN single point with density of states, 2 runs (19 atoms, 6×6×6 k-mesh, 11×11×11 k-mesh for the density of states, spin-polarised): 2.8 to 3.5 min each on 16 vCPUs (Intel Xeon).", "Of these, the runs added for the analysis of the shells (methods run: r²SCAN) used 56 vCPU-minutes.", "Of these, the runs added for the analysis of the Fermi level (methods run: r²SCAN) used 44 vCPU-minutes.", "A calculation may also rest on runs that weren't added for it."]}}